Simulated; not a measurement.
{"formula": "BaB2Se4", "space_group": "Cccm", "property": "point defect", "of": {"defect": "interstitial Se"}, "method": {"name": "r²SCAN+rVV10 supercell at one k-point, searched from several starting structures in PBEsol, corrected for its size, and set against HSE06's band edges", "program": "VASP 6.6.1, with our DFT code for the band edges and the permittivity, and pydefect 0.10.1 for the correction"}, "notes": ["Charges from +2 to −2 were calculated, in a supercell of 56 atoms whose images lie 11.1 Å apart. There, at one mean-value k-point, away from Γ, VASP relaxed 18 defect structures with PBEsol, and then, with r²SCAN+rVV10, the best at each charge that the defect held. A relaxation stops, often at its first step in the second functional, once it is predicted to gain under 4 meV more in the first or 8 meV in the second, and that gain is counted. One that runs out of steps may have up to 50 meV left. The size correction (after Kumagai and Oba) uses a static permittivity of 7.5 to 9.9 by axis.", "The remaining notes are on the crystal's structure and ground state.", "The crystal lies 16 meV per atom above another structure of this formula, one built by analogy with a form of BaB₂S₄, in space group Cc.", "The gap in r²SCAN+rVV10 is typically 20 to 30% too narrow, by our tests."], "structure": {"cell": {"a": 5.542, "b": 11.079, "c": 11.089}, "sites": [["Ba", "4a", 0, 0, 0.25], ["B", "8l", 0.0002, 0.2517, 0], ["Se", "8k", 0.25, 0.25, 0.1393], ["Se", "8l", 0.2495, 0.8894, 0]], "relaxed_in": "r²SCAN+rVV10", "starting_structure": "a calculated one, made by putting other elements into a structure from the Materials Project or the Crystallography Open Database and relaxing it with the learned potential PET-OMat"}, "values": {"host_band_gap_eV": 2.54, "stable_charges": [2, 0, -1], "transition_levels": [{"charges": "+2/0", "above_valence_band_eV": 0.6, "below_conduction_band_eV": 1.94}, {"charges": "0/-1", "above_valence_band_eV": 2.28, "below_conduction_band_eV": 0.26}], "formation_energy_with_fermi_level_at_valence_band_top_eV": {"+2": -0.34, "+1": 0.41, "0": 0.87, "-1": 3.15, "-2": 6.0}, "formation_energy_with_fermi_level_in_mid_gap_eV": 0.87, "growth_for_these_energies": {"favours_the_defect": "most", "chemical_potentials_from_elements_at_0_K_eV": {"Se": -0.13}, "in_equilibrium_with": ["the phases into which the crystal would decompose, in its place", "solid BSe from our own calculations", "solid Ba₂B₄Se₁₃ from the Materials Project", "solid Ba₇B₄Se₁₃ from the Materials Project"]}, "unpaired_electrons": {"+2": 0, "0": 0, "-1": 1}, "capture_of_a_carrier": {"charge_before": 2, "captures": "electron", "zero_phonon_line_eV": 1.79, "relaxation_energy_eV": 0.64, "mean_phonon_energy_meV": 24, "huang_rhys_factor": 26.4, "classical_barrier_to_nonradiative_capture_eV": 0.51, "emission_peak_if_radiative_eV": 1.15, "emission_width_at_300_K_eV": 0.44}}, "ground_state": {"method": "r²SCAN+rVV10", "program": "our DFT code", "energy_above_hull_meV_per_atom": 16, "magnetic_order": "none"}, "notes_on_the_results": {"notes": ["Aligned by the mean electrostatic potential, HSE06's valence-band top lies 0.30 eV below r²SCAN+rVV10's, and its conduction-band bottom 0.36 eV above r²SCAN+rVV10's, whose gap is 1.87 eV with the supercell's settings. Unless it is said below, a deep level stays put while those edges move, so its depth changes by that edge's shift.", "The level (+2/0) takes more than one electron at once (negative U), and there the charge +1 lies 0.15 eV higher.", "At a charge of −1, with one unpaired electron and 77% of the atoms' spin on two Se, it has 1 B at 2.01 Å, and one Se atom has moved 1.4 Å away from it. At a charge of 0, it has 1 B at 2.02 Å and 1 Se at 2.34 Å, and one Se atom has moved 1.2 Å away from it. At a charge of +2, it has 4 Se at 2.76 to 2.80 Å, and one Ba atom has moved 2.2 Å away from it.", "At a charge of −2 it or the atoms near it can rearrange, but the best such structure that was found misses being stable by 0.31 eV where it comes nearest: it has 2 Ba at 2.86 Å and 8 Se at 3.41 to 3.46 Å.", "These energies put the crystal 13 meV per atom above its competing phases of other formulas, which is within the functional's error, so it is taken as level with them, which narrows the chemical potentials' range or fixes them. From its element at 0 K, whatever else that would form, it costs 0.13 eV less.", "At a charge of +2 the defect can capture an electron from the conduction-band bottom, which frees 1.79 eV. The atoms then move, by 6.3 amu^½ Å in mass-weighted distance, and give 0.64 eV to phonons, so the emission peaks at 1.15 eV. Of that relaxation, 0.10 eV is the correction for the cell's size, mostly for the ions' polarisation beyond it. The motion and its forces are only those within the cell. By the forces that set off that motion, the phonons' mean energy is 24 meV, and so the Huang–Rhys factor is 26. That makes the band 0.29 eV wide at half its height in the cold, and 0.44 eV at 300 K. The two states' parabolas cross 0.51 eV up, which is the classical barrier to capture without light. Any error in HSE06's gap passes into these energies. This capture is at the level (+2/+1), 0.75 eV above the valence-band top and 1.79 eV below the conduction-band bottom. That isn't among the levels above, since the state at a charge of +1 misses being stable by 0.15 eV where it comes nearest. In that state, with one unpaired electron and 48% of the atoms' spin on one Se, it has 2 Se at 2.52 to 3.04 Å, and one Ba atom has moved 2.1 Å away from it. Stiff modes rule the phonons' mean energy, so the Huang–Rhys factor is a lower bound. In our tests in GaN, this method's emission peaks were 0.15 to 0.9 eV too low.", "With the Fermi level less than 0.17 eV above the valence-band top its energy is below zero, so it would form until it had pushed the Fermi level back.", "The level (0/−1) lies inside r²SCAN's own conduction band, and would leave the gap if it moved with that edge to HSE06's. Each charge's spin was chosen at a k-point that splits degenerate levels, and in PBEsol unless another came close there, so a higher one may be the true one. Only its likeliest places were calculated, so a lower one may have been missed. At a charge of +2 it has pushed one Ba so far that it may have taken that atom's site, and left that atom as the interstitial. The two may then cost less apart. Only the nearest neighbours are listed, so longer bonds may be left out. HSE06 often makes so wide a gap too narrow, by a few tenths of an eV or, in the widest, by over 2 eV, so levels may lie further from one edge or both than is given, and one just inside the true gap may be missed. The edges' error also passes into the formation energies of charged states, and of those with a shallow or localised carrier."], "on_the_method": {"known_error": "This sort of defect wasn't checked systematically, but donors' levels deeper than 0.1 eV were 0.4 eV from measured ones on average, and anion vacancies' 0.6 eV; formation energies were 0.5 eV off for Schottky and Frenkel pairs, nearly all in halides, and a like calculation of neutral oxygen vacancies was 0.8 eV off."}}, "run_times": {"this_property": ["Our DFT code, r²SCAN single point, 2 runs (14 atoms): 9 s (24 k-points) and 20 s (144 k-points) on 4 vCPUs (AMD EPYC).", "Our DFT code, r²SCAN single point with band energies (14 atoms, 24 k-points, bands at 56 k-points): 12 s on 16 vCPUs (AMD EPYC).", "Our DFT code, r²SCAN single point with band energies, 2 runs (14 atoms): 12 s (81 k-points, bands at 4 k-points) and 13 s (24 k-points, bands at 8 k-points) on 4 vCPUs.", "Our DFT code, HSE06 single point with band energies (14 atoms, 24 k-points, bands at 1 k-point): 96 s on 16 vCPUs (Intel Xeon).", "Our DFT code, r²SCAN DFPT Γ-point phonons, permittivity and Born charges with their ground state (14 atoms, 48 k-points, further k-points of its own for the field's response): 2.6 min on 16 vCPUs (Intel Xeon).", "pydefect, finite-size charge corrections, 17 runs: 2 s each on 4 vCPUs (AMD EPYC), summing to 34 s.", "Its runs, timed or not, include those on the perfect crystal, and any on an element, but not those behind its hull of competing phases."]}}